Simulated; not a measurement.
{"formula": "MgHg2S3", "space_group": "Imm2", "property": "point defect", "of": {"defect": "Cr on Mg's site"}, "method": {"name": "HSE06 supercell at one k-point, with the atoms held where r²SCAN+rVV10 left them after a search in PBEsol, and corrected for its size", "program": "VASP 6.6.1, with our DFT code for the band gap and the permittivities, and pydefect 0.10.1 for the correction", "known_error": "Twelve levels of V to Ni in five semiconductors, none an oxide or halide, lay 0.2 eV too near the valence band on average and up to 0.75."}, "notes": ["Charges from +4 to −2 were calculated, in a supercell of 48 atoms whose images lie 10.1 Å apart. There, at one mean-value k-point, away from Γ, VASP relaxed 38 defect structures with PBEsol, and then, with r²SCAN+rVV10, the best at each charge that the defect held. A relaxation stops, often at its first step in the second functional, once it is predicted to gain under 4 meV more in the first or 8 meV in the second, and that gain is counted. One that runs out of steps may have up to 50 meV left. The size correction (after Kumagai and Oba) uses a static permittivity of 13.0 to 15.6 by axis.", "Only the nearest neighbours are listed, so longer bonds may be left out.", "The remaining notes are on the crystal's structure and ground state.", "Without spin–orbit coupling, a narrow gap in r²SCAN+rVV10 of a compound of Sb, Te, Hg or Tl can be too wide as well as too narrow."], "caution": "Some of these results are doubtful; see the notes after them.", "values": {"host_band_gap_eV": 1.54, "stable_charges": [2, 1, 0], "transition_levels": [{"charges": "+2/+1", "above_valence_band_eV": 0.19, "below_conduction_band_eV": 1.35}, {"charges": "+1/0", "above_valence_band_eV": 0.86, "below_conduction_band_eV": 0.68}]}, "structure": {"cell": {"a": 4.125, "b": 12.313, "c": 5.781}, "sites": [["Mg", "2a", 0, 0, 0], ["Hg", "4d", 0, 0.3348, 0.0057], ["S", "2b", 0, 0.5, 0.2739], ["S", "4d", 0, 0.161, 0.2455]], "relaxed_in": "r²SCAN+rVV10", "starting_structure": "a calculated one from the Alexandria database"}, "ground_state": {"method": "r²SCAN+rVV10", "program": "our DFT code", "energy_above_hull_meV_per_atom": 54, "magnetic_order": "none"}, "notes_on_the_results": {"notes": ["VASP then ran HSE06 on six of the defect's structures and on the perfect cell, with the atoms held. Those are the states that were stable in r²SCAN or might become so, with any other spin that lay lowest in PBEsol but that neither of the two could hold, and the hybrid hasn't tested any other charge. The valence-band top is the perfect cell's highest level, moved by r²SCAN's step from its k-point to the true top, and the gap of 1.5 eV is HSE06's by our DFT code. These values leave out spin–orbit coupling, which narrows the ground state's gap by 0.02 eV.", "As the Fermi level rises through the gap, the defect's charge goes from +2 to +1, then 0. (+2/+1) lies 0.19 eV above the valence-band top and 1.35 eV below the conduction-band bottom. (+1/0) lies 0.86 eV above the valence-band top and 0.68 eV below the conduction-band bottom. No negative state was found to be stable in the gap.", "Counting from the valence-band top, the study from r²SCAN+rVV10's energies, in the same gap, has (+2/+1) at 0.55 eV; (+1/0) at 1.16 eV.", "At a charge of +2, with two unpaired electrons and 85% of the atoms' spin on one Cr, it has 4 S at 2.21 to 2.24 Å, where Mg had 4 S at 2.44 Å. At a charge of +1, with three unpaired electrons and 91% of the atoms' spin on one Cr, it has 4 S at 2.30 to 2.33 Å, where Mg had 4 S at 2.44 Å. At a charge of 0, with four unpaired electrons and 93% of the atoms' spin on one Cr, it has 4 S at 2.38 Å, where Mg had 4 S at 2.44 Å.", "In HSE06 some of the charge is in a band at a charge of −2, so that state is left out.", "Where Cr has a partly filled d or f shell, its levels are less sure, since its structures and spins come from semilocal functionals, and a hybrid too can misplace such a shell. That near the valence-band top, and at so high a charge, (+2/+1) may not lie in the gap at all, given the error of the correction for the cell's size.", "Another form of this crystal is 1 meV per atom lower, so this one may be unstable to a distortion that this supercell can't hold."]}, "run_times": {"this_property": ["Our DFT code, r²SCAN single point, 2 runs (6 atoms): 4 s (64 k-points) and 12 s (243 k-points) on 4 vCPUs (Intel Xeon 6975P-C).", "Our DFT code, r²SCAN single point with band energies (6 atoms, 144 k-points, bands at 162 k-points): 7 s on 16 vCPUs (AMD EPYC).", "Our DFT code, r²SCAN single point with band energies (6 atoms, 144 k-points, bands at 4 k-points): 7 s on 4 vCPUs (Intel Xeon Platinum 8488C).", "Our DFT code, HSE06 single point (6 atoms, 135 k-points): 48 s on 16 vCPUs (AMD EPYC).", "Our DFT code, r²SCAN single point with band energies (6 atoms, 135 k-points, bands at 4 k-points): 10 s on 4 vCPUs (AMD EPYC).", "Our DFT code, r²SCAN DFPT Γ-point phonons, permittivity and Born charges with their ground state (6 atoms, 144 k-points, 972-point k-mesh for the density and further k-points of its own for the field's response): 58 s on 16 vCPUs (AMD EPYC).", "pydefect, finite-size charge corrections, 44 runs: 2 to 4 s each on 4 vCPUs (AMD EPYC), summing to 2.0 min.", "Its runs, timed or not, include those on the perfect crystal, and the semilocal search for the defect's structures."]}}